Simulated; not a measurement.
{"property": "binding energies and charge levels of a defect pair", "host": "bixbyite In₂O₃", "formula": "In2O3", "space_group": "Ia-3", "defect": "an interstitial F next to an interstitial H", "symbol": "F_i–H_i", "method": "The defects' values and the gaps are calculated by DFT, and not measured. The main ones are the hybrid HSE06's, with PBE0's and r²SCAN's beside them where those were obtained. The program is the DFT code, a plane-wave PAW code, at 420 eV, with one mean-value k-point in each supercell. In every functional the cell is held at r²SCAN's lattice, and the host's sites and the distances between them are r²SCAN's. At each charge r²SCAN relaxed many starts in the small cell (sites, bonds made or broken, spins and random moves), and the best of those in the main cell. HSE06 then relaxed the best few at the charges that might be stable, with further starts where a carrier might settle on one atom. PBE0, whose gap is wider, relaxed HSE06's lowest states again. Charged cells have Kumagai and Oba's correction (Phys. Rev. B 89, 195205), by our own code, with the static permittivity. Band edges are the perfect crystal's in the same functional, a hybrid's from a coarse mesh plus r²SCAN's change to a fine one, and they aren't shifted to the measured gap. As a check of the size, r²SCAN's lowest structures were relaxed again in the large cell. There is no spin–orbit coupling, dispersion term or vibrational energy. Each run's spin is collinear and fixed. Open shells with no net spin were tried only on dangling bonds in a covalent crystal, or where some moments had turned over by themselves. Holes on separate anions were mostly tried only with parallel spins, so their net spin is undecided.", "known_error": "Against 60 measured levels of pairs, most of them in Si and none a deep one in an oxide, this method's HSE06 missed by 0.09 eV on average and by at most 0.42, so close levels or spins may be in the wrong order, and 14 of the 60 came out metastable or at or beyond a band's edge. Against 18 measured binding energies HSE06 missed by 0.21 eV on average and by at most 0.74, nearly always binding too strongly. Other functionals' values weren't checked against measurements. Levels in wide-gap oxides and nitrides are probably less sure, since they move with the share of exact exchange. The large cell moved about 95% of r²SCAN's levels and bindings by 0.09 eV or less, though it tends to move a layered host's further. Searching 61 defects again, with three times the random moves, found a lower state in HSE06 for 5 of them, by 0.2 to 0.5 eV, and at 7 of 183 stable charges.", "definitions": "The two parts are nearest neighbours of their kinds of site, and an interstitial lies beside its partner or on an atom beside it. A binding energy is the separate parts' energy less the pair's, so it's positive where they attract. At a fixed charge the parts share it in the cheapest way that their counted states allow, which may leave a hole (h⁺) or an electron (e⁻) to the crystal. At a given Fermi level each has its own stable charge, and electrons come and go at that level. A neutral defect is the lowest of its neutral state and its charged ones with their carriers given to the crystal, at the band's edge or self-trapped. Each charge has the lowest sites, shape and spin that were found for it, so a level may join states on unlike sites. Levels are thermodynamic. Stable charges, structures and unlabelled values are HSE06's. A level at or just beyond an edge is of a localised state, and may lie inside the real gap, above all where HSE06's is too narrow. Another functional's values are for the same charges, from its own valence band, and may lie outside its own gap. They're left out where no such state was obtained in it, or its lowest isn't counted. A state isn't counted if a carrier has over 30% of its weight spread on the far half of the atoms, so shallow, hydrogen-like levels are missing, and such a donor or acceptor shows as charged across the gap. Nor is one in which the host breaks down at an extreme charge, by joining its anions with more holes than the parts bring or by further atoms leaving their sites, though most that have a milder charge's shape do count, as do most pairs with v_O at +2. Such states weren't searched in full. A state's energy is its cell's less the perfect cell's, with its electrons exchanged at the valence band's top and no reservoir for its atoms. Its nearest atoms are in Å from its middle. An atom's moment is the spin in its share of the cell, which can be a neighbour's dangling bond's. A small v is a vacancy.", "notes_with_values_in_HSE06_unless_they_name_another_method": ["Some of these results are doubtful; see the notes after them."], "band_gap_eV": {"HSE06": 2.6, "PBE0": 3.3, "r2SCAN": 1.66}, "binding_energies": {"at_fixed_charge": [{"reaction": "F_i(0) + H_i(+1) → F_i–H_i(+1)", "binding_eV": {"HSE06": 0.18, "PBE0": 0.16}}, {"reaction": "F_i(-1) + H_i(+1) → F_i–H_i(0)", "binding_eV": {"HSE06": 0.88, "PBE0": 0.88, "r2SCAN": 0.84, "r2SCAN_in_the_large_cell": 0.85}}], "by_fermi_level_in_HSE06": [{"fermi_level": "the host's own trapped hole's", "reaction": "F_i(+1) + H_i(+1) + e⁻ → F_i–H_i(+1)", "binding_eV": {"HSE06": 0.05}}, {"fermi_level": "mid-gap", "reaction": "F_i(-1) + H_i(+1) → F_i–H_i(0)", "binding_eV": {"HSE06": 0.88}}, {"fermi_level": "the conduction band's bottom", "reaction": "F_i(-1) + H_i(+1) → F_i–H_i(0)", "binding_eV": {"HSE06": 0.88}}], "between_neutral_defects_in_HSE06": {"binding_eV": {"HSE06": 2.49}, "with_their_carriers_in_the_crystal": ["H_i(+1)"]}}, "stable_charges_in_HSE06": [1, 0], "charge_transition_levels": [{"transition": "(+1/0)", "above_valence_band_eV": {"HSE06": 0.29, "PBE0": 0.66}, "below_conduction_band_in_HSE06_eV": 2.31}], "parts_alone": {"F_i": {"stable_charges_in_HSE06": [1, 0, -1], "charge_transition_levels": [{"transition": "(+1/0)", "above_valence_band_eV": {"HSE06": 0.24, "PBE0": 0.61}, "below_conduction_band_in_HSE06_eV": 2.36}, {"transition": "(0/-1)", "above_valence_band_eV": {"HSE06": 0.99, "PBE0": 1.37, "r2SCAN": 0.29, "r2SCAN_in_the_large_cell": 0.3}, "below_conduction_band_in_HSE06_eV": 1.61}]}, "H_i": {"stable_charges_in_HSE06": [1], "charge_transition_levels": []}}, "states": [{"method": "HSE06", "charge": 1, "stable_for_fermi_levels_eV": [0.0, 0.29], "net_spin_μB": 1, "structure": "One H lies between the sites, with 1 O at 0.98 Å. One F lies between the sites, with 3 In at 2.14 to 2.40 Å and 4 O at 2.43 to 2.71 Å. Those two atoms are 3.42 Å apart. Of the host's other atoms, these have drawn apart: O–In from 2.21 to 3.21 Å. Its largest moments, in μB, are 0.45 on O and 0.42 on O.", "energy_eV": {"HSE06": -824.048}, "of_which_Kumagai_Oba_correction_eV": 0.184, "nearest_atoms": ["H -1.03 1.34 -0.28", "F 1.03 -1.34 0.28", "O -0.35 0.83 0.21", "O -2.10 0.87 -1.81", "O -2.11 2.84 0.44", "In 1.96 -0.47 2.00", "In -0.66 -0.89 -1.08", "In -0.73 1.94 1.99", "In 2.13 -3.24 -0.68", "O 3.28 -1.94 0.99", "O 0.63 -2.43 -1.97", "In 1.45 1.84 -0.69", "In -3.65 1.83 -0.68", "O 0.78 -1.95 2.90", "O 0.69 0.42 -2.24", "O 0.23 3.23 -1.86", "O -1.71 -1.86 0.51", "O 0.70 3.19 0.92", "O 2.88 0.82 0.50", "O 0.63 -4.24 0.44", "In -0.73 1.80 -3.22", "In -0.69 -3.24 1.85", "In -0.73 4.38 -0.33", "O 5.65 -2.28 0.47"], "next_state_found": {"method": "HSE06", "higher_by_eV": {"HSE06": 0.06}, "net_spin_μB": 1, "structure": "One H lies between the sites, with 1 O at 0.98 Å. One F lies between the sites, with 3 In at 2.16 to 2.38 Å and 4 O at 2.47 to 2.74 Å. Those two atoms are 3.43 Å apart. Of the host's other atoms, these have drawn apart: O–In from 2.21 to 3.20 Å. Its largest moments, in μB, are 0.50 on O and 0.37 on O."}}, {"method": "HSE06", "charge": 0, "stable_for_fermi_levels_eV": [0.29, 2.6], "net_spin_μB": 0, "structure": "One H lies between the sites, with 1 O at 0.97 Å. One F lies between the sites, with 3 In at 2.14 to 2.45 Å and 5 O at 2.46 to 2.72 Å. Those two atoms are 3.37 Å apart. Of the host's other atoms, these have drawn apart: O–In from 2.21 to 3.26 Å.", "energy_eV": {"HSE06": -823.754}, "of_which_Kumagai_Oba_correction_eV": 0, "nearest_atoms": ["H -0.97 1.35 -0.28", "F 0.97 -1.35 0.28", "O -0.30 0.80 0.17", "O -2.03 2.78 0.42", "O -2.03 0.81 -1.84", "In 2.04 -0.58 1.97", "In -0.62 -0.93 -1.10", "In -0.64 1.87 1.99", "In 2.21 -3.25 -0.63", "O 3.23 -2.02 0.99", "O 0.71 -2.48 -1.97", "In 1.54 1.76 -0.70", "In -3.58 1.77 -0.70", "O -1.66 -1.92 0.50", "O 0.81 -2.02 2.91", "O 0.32 3.16 -1.87", "O 0.78 3.12 0.91", "O 0.77 0.36 -2.26", "O 2.97 0.75 0.49", "In -0.62 -3.30 1.84", "O 0.70 -4.30 0.44", "In -0.64 4.31 -0.34", "In -0.65 1.73 -3.24"], "next_state_found": {"method": "HSE06", "higher_by_eV": {"HSE06": 0.35}, "net_spin_μB": 0, "structure": "One F lies between the sites, with 1 H at 1.57 Å, 4 In at 2.22 to 2.83 Å and 5 O at 2.39 to 2.65 Å. One H lies between the sites, with 1 O at 0.97 Å. Those two atoms are 1.57 Å apart. Of the host's other atoms, these have drawn apart: In–O from 2.21 to 3.14 Å."}}], "search": {"charges_tried": [-2, -1, 0, 1, 2], "r2SCAN_relaxations_in_the_small_cell": 369, "r2SCAN_relaxations_in_the_main_cell": 34, "HSE06_relaxations": 17}, "host_crystal": {"lattice": "relaxed in r²SCAN", "primitive_cell_Å": ["5.0785 5.0785 5.0785", "5.0785 -5.0785 -5.0785", "-5.0785 5.0785 -5.0785"], "atoms_Å": ["In 0.0000 0.0000 0.0000", "In 0.0000 5.0785 0.0000", "In 0.0000 0.0000 -5.0785", "In 5.0785 0.0000 0.0000", "In -2.1945 5.0785 -2.5393", "In 7.2731 0.0000 -2.5393", "In 2.1945 0.0000 -2.5393", "In 2.8840 5.0785 -2.5393", "In 2.5393 2.8840 0.0000", "In 2.5393 2.1945 -5.0785", "In 7.6178 2.1945 0.0000", "In -2.5393 2.8840 -5.0785", "In 0.0000 2.5393 -7.2731", "In 5.0785 2.5393 2.1945", "In 5.0785 2.5393 -2.8840", "In 0.0000 2.5393 -2.1945", "O 0.9685 1.4232 -3.7361", "O 4.1100 3.6553 -1.3424", "O -0.9685 3.6553 -3.7361", "O 6.0471 1.4232 -1.3424", "O 0.9685 8.7339 -1.3424", "O 4.1100 -3.6553 -3.7361", "O -0.9685 6.5017 -1.3424", "O 6.0471 -1.4232 -3.7361", "O 1.3424 6.0471 -3.6553", "O 3.7361 -0.9685 -1.4232", "O 1.3424 4.1100 -1.4232", "O 3.7361 0.9685 -3.6553", "O 3.7361 6.0471 3.6553", "O 1.3424 -0.9685 -8.7339", "O 3.7361 4.1100 1.4232", "O 1.3424 0.9685 -6.5017", "O 1.4232 6.4210 0.9685", "O 3.6553 -1.3424 -6.0471", "O 3.6553 6.4210 -0.9685", "O 1.4232 -1.3424 -4.1100", "O 3.6553 3.7361 -4.1100", "O 1.4232 1.3424 -0.9685", "O 1.4232 3.7361 -6.0471", "O 3.6553 1.3424 0.9685"], "static_permittivity_in_r2SCAN_xx_yy_zz": [10.5, 10.5, 10.5], "supercells": {"small": {"atoms": 80, "nearest_image_Å": 10.2}, "main": {"atoms": 160, "nearest_image_Å": 14.4, "matrix": [[-1, 1, 0], [-1, -1, -2], [-1, -2, -1]], "k_point": [-0.02, 0.52, -0.25]}, "large": {"atoms": 320, "nearest_image_Å": 17.6}}}, "notes_on_the_results": {"notes_with_values_in_HSE06_unless_they_name_another_method": ["F_i(+1) is metastable: in r²SCAN the same atoms are 1.06 eV lower as another defect, which isn't counted and wasn't itself searched. There: One O lies between the sites, with 1 O at 1.49 Å and 2 In at 2.11 to 2.16 Å. One F lies on a 4-fold site of O, with 4 In at 2.28 to 2.37 Å and 6 O at 2.54 to 2.93 Å. Those two atoms are 2.54 Å apart. Of the host's other atoms, these have drawn apart: O–In from 2.21 to 2.96 Å.", "In r²SCAN, at some Fermi levels, the atoms of F_i are lower as another defect of charge +1, which isn't counted. There: One O lies between the sites, with 1 O at 1.49 Å and 2 In at 2.11 to 2.16 Å. One F lies on a 4-fold site of O, with 4 In at 2.28 to 2.37 Å and 6 O at 2.54 to 2.93 Å. Those two atoms are 2.54 Å apart. Of the host's other atoms, these have drawn apart: O–In from 2.21 to 2.96 Å.", "In HSE06 the host traps a hole by itself, 0.11 eV from the band's edge, so a further one that a defect holds no more than 0.05 eV deeper isn't counted."]}, "run_times": ["search of many r²SCAN relaxations, four at a time, in the small cell, 9 runs (81 to 82 atoms): 1,401 to 3,127 s each on 16 vCPUs (AMD EPYC).", "r²SCAN relaxation, in the main cell, 35 runs: 64 to 983 s each on 8 vCPUs (AMD EPYC).", "HSE06 band edges, in the primitive cell (40 atoms): 15 s on 32 vCPUs (AMD EPYC).", "r²SCAN band edges, in the primitive cell, 2 runs (40 atoms): 7 to 12 s each on 32 vCPUs (AMD EPYC).", "HSE06 relaxation, in the main cell, 18 runs: 6 to 40 s each on one H100.", "r²SCAN relaxation, in the large cell: 54 s on 32 vCPUs (AMD EPYC).", "r²SCAN relaxation, in the large cell, 3 runs: 7 to 17 s each on one H100.", "PBE0 relaxation, in the main cell, 4 runs: 7 to 11 s each on one H100.", "PBE0 band edges, in the primitive cell (40 atoms): 12 s on 32 vCPUs (AMD EPYC)."]}